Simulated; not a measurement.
{"formula": "Nb14RhZn", "space_group": "Cmmm", "property": "optical response and colour of a metal", "method": {"name": "r²SCAN", "program": "dft", "known_error": "In our tests on 21 metals, its reflectance near 633 nm missed the measured one by 4 percentage points in the median, but by 19 to 28 in copper, TiN and AuAl₂, and in an earlier test by 38 in VN."}, "notes": ["The spectrum is that of independent particles, without local fields or spin–orbit coupling. The free electrons' damping isn't calculated, but taken as 0.1 eV. The transitions between bands are smeared by 0.1 eV, and their lifetimes, which would smooth peaks and dips, are left out.", "A reflectance is a flat surface's at normal incidence, and the colour is that of its mirror reflection in daylight. They and ε are means over polarisations. The film is free-standing and has that mean ε, and the sunlight is AM1.5G. The sphere is far smaller than the wavelength, and a value for a range is a mean over photon energy.", "The lowest plasmon is taken as the first energy at which ε₁ rises through zero with an ε₂ under 2, or under 5 if that zero is sharp. The strongest peak of energy loss can lie far higher. Over 8 eV ε₁ often grazes zero, so the plasmon can be many eV wide, and another zero could have counted. Its energy hasn't been tested against measurement."], "structure": {"cell": {"a": 6.66, "b": 9.175, "c": 9.151}, "sites": [["Nb", "2a", 0, 0, 0], ["Nb", "2b", 0.5, 0, 0], ["Nb", "4e", 0.25, 0.25, 0], ["Nb", "4f", 0.25, 0.25, 0.5], ["Nb", "8n", 0, 0.2464, 0.2572], ["Nb", "8o", 0.256, 0, 0.2559], ["Rh", "2c", 0.5, 0, 0.5], ["Zn", "2d", 0, 0, 0.5]], "relaxed_in": "r²SCAN", "starting_structure": "a calculated one from the Alexandria database"}, "values": {"unscreened_plasma_energy_of_free_electrons_eV": 4.86, "least_unscreened_plasma_energy_over_polarisations_eV": 4.12, "polarisation_of_plasmon_and_onset": "along a", "lowest_plasmon_eV": 11.79, "interband_onset_eV": null, "reflectance_percent": {"450 nm": 55, "550 nm": 63, "633 nm": 66, "650 nm": 66}, "permittivity_at_633_nm": {"ε1": -10, "ε2": 26}, "interband_ε2": {"0.5 eV": 144, "0.75 eV": 85, "1 eV": 58, "1.25 eV": 41, "1.5 eV": 35, "2 eV": 25, "3 eV": 18, "5 eV": 16}, "plasmonic_quality_−ε1/ε2_at_633_nm": 0.38, "colour_CIELAB": {"L*": 83, "a*": 0, "b*": 6, "C*": 6}, "sunlight_absorbed_by_an_opaque_piece_percent": 31, "daylight_through_a_10_nm_film_percent": 18, "width_of_hyperbolic_range_eV": 0.0, "absorption_of_a_small_sphere_in_water_um2_per_um3": {"400 to 700 nm": 13, "700 to 1350 nm": 3.2}, "mean_interband_ε2_from_800_to_2500_nm": 66}, "ground_state": {"method": "r²SCAN", "program": "dft", "energy_above_hull_meV_per_atom": 39, "magnetic_order": "none"}, "notes_on_the_results": {"notes": ["The free electrons' plasma energy is 4.86 eV (5.9 along a, 4.4 along b and 4.1 along c). The plasmon is given for light polarised along a, where the crystal conducts best. With the transitions between bands, the lowest plasmon lies at 11.79 eV, where that polarisation's ε₁ rises through zero and ε₂, with the free electrons' part, is 1.9.", "For light polarised along a, the ε₂ of the transitions between bands is already over 1 at 0.3 eV, the lowest energy that is looked at, so no onset is given. A clear window, in which it stays under 1 just above the plasmon, is looked for only where the plasmon lies under 5 eV.", "At 633 nm, depending on the polarisation, it reflects 68% along a, 62% along b and 67% along c, a contrast of 6 points.", "The absorption of a small sphere of it in water has no strong, clear peak between 0.5 and 5 eV, but rises to 31 μm² per μm³ by 5 eV. The sphere's plasmon needs ε₁ near −3.5 and a small ε₂."]}, "run_times": {"this_property": ["r²SCAN single point with independent-particle optics (16 atoms, 240 k-points, 120-point k-mesh for the optics, 267 bands, k·p interpolation between the k-points): 76 s on 16 vCPUs (AMD EPYC)."]}}